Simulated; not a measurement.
{"formula": "Li2ScIO6", "space_group": "R3", "property": "point defect", "of": {"defect": "O vacancy", "site": ["O", "9b", 0.0502, 0.6836, 0.2892]}, "method": {"name": "HSE06 supercell at one k-point, with the atoms held where r²SCAN left them after a search in PBEsol, and corrected for its size", "program": "VASP 6.6.1, with our DFT code for the band gap and the permittivities, and pydefect 0.10.1 for the correction", "known_error": "Seven anion vacancies' levels were 0.5 eV from measured ones on average."}, "notes": ["VASP then ran HSE06 on three of the defect's structures and on the perfect cell, with the atoms held. Those are the states that were stable in r²SCAN or might become so, and the hybrid hasn't tested any other charge. The valence-band top is the perfect cell's highest level, moved by r²SCAN's step from its k-point to the true top, and the gap of 4.7 eV is HSE06's by our DFT code. These values leave out spin–orbit coupling, which hardly changes the ground state's gap.", "The remaining notes are on the crystal's structure and ground state.", "The gap in r²SCAN is typically 20 to 30% too narrow, by our tests."], "caution": "Some of these results are doubtful; see the notes after them.", "structure": {"cell": {"a": 5.124, "c": 13.735}, "sites": [["Li", "3a", 0, 0, 0], ["Li", "3a", 0, 0, 0.4889], ["Sc", "3a", 0, 0, 0.2123], ["I", "3a", 0, 0, 0.706], ["O", "9b", 0.0116, 0.3794, 0.4465], ["O", "9b", 0.0502, 0.6836, 0.2892]], "relaxed_in": "r²SCAN", "starting_structure": "a calculated one from the Alexandria database"}, "values": {"host_band_gap_eV": 4.67, "stable_charges": [2, 1, 0], "further_charges_may_be_stable": true, "transition_levels": [{"charges": "+2/+1", "above_valence_band_eV": 2.02, "below_conduction_band_eV": 2.64}, {"charges": "+1/0", "above_valence_band_eV": 2.13, "below_conduction_band_eV": 2.53}]}, "ground_state": {"method": "r²SCAN", "program": "our DFT code", "energy_above_hull_meV_per_atom": 0, "magnetic_order": "none"}, "notes_on_the_results": {"notes": ["Charges from +2 to 0 were calculated, in a supercell of 80 atoms whose images lie 10.2 Å apart. There, at one mean-value k-point, away from Γ, VASP relaxed seven defect structures with PBEsol, and then, with r²SCAN, the best at each charge that the defect held. A relaxation stops, often at its first step in the second functional, once it is predicted to gain under 4 meV more in the first or 8 meV in the second, and that gain is counted. One that runs out of steps may have up to 50 meV left. The size correction (after Kumagai and Oba) uses a static permittivity of 13.2 to 19.9 by axis. Of two sites it is on the one that is lowest at a charge of +2, by 0.13 eV in PBEsol. Its other charges were started only there, and on another site its levels may differ.", "As the Fermi level rises through the gap, the defect's charge goes from +2 to +1, then 0. (+2/+1) lies 2.02 eV above the valence-band top and 2.64 eV below the conduction-band bottom. (+1/0) lies 2.13 eV above the valence-band top and 2.53 eV below the conduction-band bottom. No negative state was found to be stable in the gap.", "Counting from the valence-band top, the study from r²SCAN's energies, in the same gap, has (+2/+1) at 1.96 eV; (+1/0) at 2.14 eV.", "At a charge of +2, its nearest I (at first 1.88 Å away) moves about 0.25 Å outwards, its nearest Li (at first 1.98 Å away) moves about 0.25 Å outwards, and its nearest Sc (at first 2.06 Å away) moves about 0.3 Å outwards. At a charge of +1, with one unpaired electron and 90% of the atoms' spin on one I and four O, its nearest I (at first 1.88 Å away) moves about 0.05 Å outwards, its nearest Li (at first 1.98 Å away) moves about 0.25 Å outwards, and its nearest Sc (at first 2.06 Å away) moves about 0.3 Å outwards. At a charge of 0, its nearest I (at first 1.88 Å away) moves about 0.15 Å inwards, its nearest Li (at first 1.98 Å away) moves about 0.25 Å outwards, and its nearest Sc (at first 2.06 Å away) moves about 0.25 Å outwards.", "At a charge of 0, HSE06 leaves a force of 1.1 eV/Å, net of any in the perfect cell, on an atom, so that state might gain up to some tenths of an eV by relaxing.", "No run was made at a negative charge, since the search stops where PBEsol shows no level of the defect's own for more electrons, so such a state isn't ruled out.", "The charge +1 is stable by only 0.05 eV, which is within this method's error, so it may not be stable at all. HSE06 often makes so wide a gap too narrow, by a few tenths of an eV or, in the widest, by over 2 eV, so levels may lie further from one edge or both than is given, and one just inside the true gap may be missed."]}, "run_times": {"this_property": ["Our DFT code, r²SCAN single point (10 atoms, 98 k-points): 10 s on 4 vCPUs (Intel Xeon).", "Our DFT code, HSE06 single point with band energies (10 atoms, 4×4×4 k-mesh, bands at 1 k-point): 15 s on 16 vCPUs (Intel Xeon).", "Our DFT code, r²SCAN single point with band energies (10 atoms, 6×6×6 k-mesh, bands at 4 k-points): 16 s on 4 vCPUs (Intel Xeon).", "Our DFT code, r²SCAN DFPT Γ-point phonons, permittivity and Born charges with their ground state (10 atoms, 98 k-points, further k-points of its own for the field's response): 22 s on 16 vCPUs (Intel Xeon).", "pydefect, finite-size charge corrections, 9 runs: 2 to 3 s each on 4 vCPUs (AMD EPYC), summing to 25 s.", "Its runs, timed or not, include those on the perfect crystal, and the semilocal search for the defect's structures."]}}